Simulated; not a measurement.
{"material": "amorphous Ge₂₈In₈Te₅₉Se₅", "family": "selector and phase-change alloys", "design": {"base": "Te", "second": "In", "second_percent": 8, "third": "Se", "third_percent": 5, "fourth": "Ge", "fourth_percent": 28}, "nominal_atomic_percent": {"Ge": 28.0, "In": 8.0, "Se": 5.0, "Te": 59.0}, "method": "One cell of this glass, which learned potentials quenched from the melt and DFT then relaxed. One cell's values scatter about the glass's. The melts were cooled under a load, which was chosen to bring six trial glasses near their measured densities. So fast a quench leaves more disorder than a real glass has, and the composition may really crystallise or unmix. VASP then calculated the cells in r²SCAN+rVV10 at one k-point, without spin. A cell counts as relaxed if no force is over 0.15 eV/Å. A learned potential proposes how the ions follow a strain or a field, and directions in which it slides are pinned. That can leave one cell's modulus a fifth too high. The moduli are Voigt's averages, an upper bound. Neighbours are counted within 0.4 Å of the sum of their covalent radii but not across four-membered rings, and their means are over the atoms. The mean bond length averages each kind of bond's median. The formation energy is from the elements' crystals and molecules, whose runs had their own cutoff and k-meshes, with no correction. The electrons' responses are plain r²SCAN's. The spectrum is of independent electrons on a finer mesh, with the empty bands raised by HSE06's shift. Tauc's line is fitted where α is 100,000 to 400,000 per cm. The index is at 1550 nm, from that spectrum alone. The index leaves out the defects' absorption, below the Tauc gap or under 0.25 eV in r²SCAN. A nearly gapless cell's index can be a fifth from the others'.", "check_against_measurements": {"summary": "Against measurements on chalcogenide films and glasses, this method's mean error, and its root-mean-square error in a change, were: density 3% low and 4% (32 cases, and 1 with no value); Young's modulus 14% low and 20% (32 cases); index 7% high and 11% (18 cases); dielectric constant κ 4% high and 24% (8 cases, and 2 with no value); Tauc gap 22% low and 29% (27 cases). Over amorphous materials of all sorts, they were 1% high and 2% for 50 bond lengths, and 1% high and 13% for 53 coordination numbers. Between like materials the Tauc gap did no better than predicting no change. There were too few cases to judge dielectric constant κ. No formation energy or thermal conductivity was compared.", "properties": {"density": {"bar": "met", "least_change_taken_as_resolved": "10%"}, "Young's modulus": {"bar": "missed, with an error in a change of 20%, against a bar of 13% and 44% for predicting no change", "least_change_taken_as_resolved": "22%"}, "refractive index": {"bar": "missed, with an error in a change of 11%, against a bar of 3.5% and 22% for predicting no change", "least_change_taken_as_resolved": "13%"}, "mean bond length": {"bar": "missed, with an error in a change of 2.7% among films, against a bar of 2% and 22% for predicting no change", "least_change_taken_as_resolved": "4%"}, "mean coordination number": {"bar": "missed, with an error in a change of 13% (15% among films), against a bar of 10% and 69% for predicting no change", "least_change_taken_as_resolved": "17%"}}, "failed": {"Tauc gap, between like materials": "an error in a change of 29%, against a bar of 9% and 24% for predicting no change"}}, "atoms_in_the_cell": {"Ge": 28, "In": 8, "Se": 5, "Te": 59}, "density_g_per_cm3": 5.517, "youngs_modulus_gpa": 25.059, "mean_coordination": 2.96, "mean_bond_length_angstrom": 2.722, "formation_energy_ev_per_atom": -0.041, "refractive_index": 4.24, "tauc_gap_ev": 0.575, "bulk_modulus_gpa": 19.329, "shear_modulus_gpa": 9.759, "hse06_gap_between_levels_at_gamma_ev": 0.504, "failures": ["It gave no response to a field. Its gap in r²SCAN is under 0.25 eV, which is too narrow for a finite field."], "structure_from_the_learned_potential": {"cubic_cell_side_angstrom": 14.719, "positions_angstrom": {"Ge": [[8.604, 4.827, 6.696], [11.107, 8.853, 11.438], [3.511, 7.03, 3.926], [12.332, 12.308, 5.489], [7.237, 8.316, 4.236], [7.314, 7.995, 11.732], [5.618, 4.615, 2.15], [9.812, 13.583, 1.337], [3.403, 2.904, 8.066], [8.802, 11.748, 13.367], [8.184, 11.776, 4.456], [13.187, 9.078, 8.47], [1.321, 5.605, 9.687], [11.103, 8.741, 4.765], [8.107, 11.472, 6.971], [10.158, 5.018, 1.378], [13.817, 1.242, 5.312], [14.666, 8.902, 12.833], [11.597, 5.135, 5.057], [8.425, 13.541, 11.262], [5.892, 11.227, 9.102], [2.179, 8.612, 11.716], [12.21, 1.69, 1.879], [7.475, 1.718, 8.483], [2.617, 10.098, 1.46], [3.996, 1.626, 1.039], [0.147, 1.039, 12.066], [9.487, 7.979, 8.31]], "In": [[4.603, 1.042, 4.145], [1.489, 12.188, 13.671], [13.412, 13.517, 8.85], [4.085, 10.657, 5.619], [0.387, 9.01, 4.525], [4.815, 10.598, 12.923], [14.025, 5.044, 2.587], [1.046, 1.861, 8.531]], "Se": [[2.394, 11.106, 11.488], [10.833, 4.435, 7.334], [2.818, 0.189, 2.479], [10.816, 0.751, 0.219], [3.787, 12.011, 0.321]], "Te": [[1.859, 11.39, 3.743], [10.678, 10.574, 6.962], [8.581, 6.05, 4.351], [5.345, 6.173, 12.977], [5.024, 5.056, 4.833], [3.185, 4.086, 1.103], [1.301, 7.079, 2.432], [7.597, 5.646, 0.195], [11.893, 6.885, 2.287], [9.202, 5.645, 12.553], [3.856, 5.262, 8.996], [1.354, 5.524, 12.316], [9.002, 9.89, 10.289], [10.441, 3.064, 3.261], [3.446, 11.666, 8.143], [2.067, 2.84, 12.381], [9.681, 13.843, 3.942], [14.692, 10.263, 0.38], [3.041, 3.07, 5.383], [1.226, 14.31, 10.148], [12.444, 1.644, 11.268], [11.997, 13.638, 11.304], [14.424, 11.453, 7.231], [14.082, 3.907, 5.188], [7.452, 13.411, 0.291], [5.287, 8.257, 2.419], [8.284, 1.344, 12.421], [14.023, 3.092, 0.624], [11.462, 6.825, 9.849], [7.31, 9.559, 13.974], [7.433, 6.012, 8.687], [13.153, 10.457, 11.262], [8.908, 9.79, 2.87], [4.201, 0.36, 13.479], [13.3, 6.731, 13.307], [8.197, 3.536, 10.325], [14.11, 4.018, 9.009], [5.679, 2.311, 12.229], [1.029, 8.161, 9.169], [12.106, 0.742, 7.199], [11.207, 4.089, 13.829], [5.18, 8.897, 10.326], [11.032, 8.314, 13.999], [12.74, 10.47, 3.473], [7.535, 2.564, 6.016], [8.884, 14.273, 8.654], [5.688, 12.201, 3.708], [0.093, 14.461, 14.292], [10.939, 11.468, 0.306], [13.49, 14.549, 3.158], [5.563, 14.038, 6.027], [13.329, 7.446, 6.145], [6.707, 9.118, 6.637], [4.985, 0.873, 8.621], [1.411, 0.392, 6.104], [6.42, 1.974, 2.153], [5.767, 12.893, 11.237], [3.679, 8.017, 14.23], [2.797, 8.112, 6.144]]}}, "structure_relaxed_by_dft": {"cubic_cell_side_angstrom": 14.848, "positions_angstrom": {"Ge": [[8.694, 4.822, 6.813], [11.27, 8.817, 11.641], [3.499, 7.057, 4.133], [12.437, 12.456, 5.473], [7.347, 8.334, 4.216], [7.546, 8.212, 11.504], [5.799, 4.74, 2.23], [9.823, 13.821, 1.411], [3.457, 2.877, 8.139], [8.852, 12.062, 13.603], [8.211, 11.828, 4.408], [13.243, 9.175, 8.568], [1.238, 5.643, 9.666], [11.129, 8.882, 4.893], [8.128, 11.614, 6.926], [10.062, 5.156, 1.409], [13.876, 1.223, 5.327], [0.03, 8.948, 12.967], [11.677, 5.271, 5.056], [8.278, 13.727, 11.509], [6.017, 11.446, 9.167], [2.25, 8.617, 11.797], [12.227, 1.77, 1.905], [7.59, 1.674, 8.738], [2.709, 10.071, 1.486], [4.122, 1.748, 1.055], [0.241, 1.031, 12.142], [9.975, 7.638, 8.377]], "In": [[4.73, 1.097, 4.208], [1.617, 12.272, 13.876], [13.488, 13.566, 8.969], [4.186, 10.711, 5.601], [0.346, 9.08, 4.514], [4.854, 10.565, 12.992], [14.119, 5.078, 2.604], [1.101, 1.779, 8.524]], "Se": [[2.417, 11.144, 11.643], [10.955, 4.768, 7.471], [2.919, 0.322, 2.499], [10.721, 0.889, 0.294], [3.928, 11.979, 0.351]], "Te": [[1.9, 11.414, 3.721], [10.756, 10.856, 6.999], [8.515, 5.945, 4.398], [5.249, 6.135, 12.734], [5.041, 5.078, 5.0], [3.42, 4.238, 1.012], [1.347, 7.082, 2.509], [7.286, 5.876, 14.696], [11.938, 6.892, 2.379], [9.256, 5.781, 12.603], [3.804, 5.264, 9.028], [1.295, 5.549, 12.304], [9.336, 9.865, 10.185], [10.506, 3.17, 3.299], [3.541, 11.778, 8.149], [2.142, 2.903, 12.548], [9.789, 13.887, 4.027], [0.064, 10.325, 0.399], [3.074, 3.073, 5.443], [1.223, 14.368, 10.187], [12.597, 1.58, 11.454], [12.187, 13.7, 11.486], [14.456, 11.429, 7.35], [14.116, 3.899, 5.216], [7.433, 13.622, 0.392], [5.27, 8.276, 2.584], [8.285, 1.405, 12.58], [13.966, 3.171, 0.555], [11.563, 6.568, 10.275], [7.552, 9.727, 13.831], [7.585, 6.108, 8.803], [13.296, 10.445, 11.34], [8.926, 9.878, 2.765], [4.253, 0.464, 13.621], [13.412, 6.829, 13.499], [8.314, 3.673, 10.512], [14.245, 3.912, 9.065], [5.697, 2.407, 12.29], [0.938, 8.238, 9.204], [12.213, 0.669, 7.269], [11.214, 4.207, 13.984], [5.307, 9.096, 10.292], [11.221, 8.414, 14.252], [12.782, 10.539, 3.487], [7.75, 2.47, 6.22], [8.865, 14.2, 8.903], [5.755, 12.434, 3.689], [0.308, 14.641, 14.425], [10.968, 11.701, 0.408], [13.509, 14.71, 3.125], [5.57, 14.119, 6.08], [13.364, 7.572, 6.17], [6.78, 9.207, 6.586], [5.047, 0.869, 8.717], [1.361, 0.341, 6.04], [6.544, 2.042, 2.194], [5.696, 13.01, 11.404], [3.799, 8.017, 14.207], [2.724, 8.244, 6.288]]}}, "run_times": ["melt and quench on a learned NEP in LAMMPS, and an anneal on PET-MAD-S 1.6, 6 runs (100 atoms): 807 to 1,306 s each on 4 vCPUs (AMD EPYC, Intel Xeon).", "r²SCAN+rVV10 relaxation in VASP, 6 runs (100 atoms): 684 to 2,258 s each on 16 vCPUs (AMD EPYC, Intel Xeon).", "r²SCAN response to a field in VASP, with no result: 162 s on 16 vCPUs (AMD EPYC).", "r²SCAN+rVV10 elastic constants in VASP, 6 runs (100 atoms): 802 to 1,313 s each on 16 vCPUs (AMD EPYC, Intel Xeon).", "HSE06 levels in VASP, 4 runs (100 atoms): 210 to 289 s each on 16 vCPUs (AMD EPYC, Intel Xeon).", "r²SCAN optical spectrum in VASP, 4 runs (100 atoms): 442 to 696 s each on 16 vCPUs (AMD EPYC, Intel Xeon).", "r²SCAN response to a field in VASP, 3 runs (100 atoms): 2,412 to 5,022 s each on 16 vCPUs (AMD EPYC, Intel Xeon).", "r²SCAN+rVV10 force constants in VASP, 3 runs (100 atoms): 688 to 850 s each on 16 vCPUs (AMD EPYC, Intel Xeon)."]}